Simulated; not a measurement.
{"step": "Mo(OH)* + H* → Mo* + H2O*", "face": "Mo(321)", "about": "Part of a network of reactions for the thermal atomic layer deposition of Mo on itself. The slab was cut from the crystal at rev-vdW-DF2's lattice (a = 3.149 Å), and is 8.2 Å thick, with its lowest 45% of atoms held. It has narrow (110) terraces, between close-packed steps. In rev-vdW-DF2's tests of this slab with Cl, CO and an adatom, a finer k-mesh than the energies' moved an energy of adsorption by up to 0.02 eV (0.9%), a wider cell (where the site was the same) by 0.010 eV (0.5%), and more held layers by 0.007 eV (0.4%), where the percentages are of those energies' mean size.", "method": "Plane-wave PAW DFT in our DFT code. rev-vdW-DF2 made the structures and vibrations, from starts that learned potentials proposed, and r²SCAN+rVV10, optB88-vdW and RPBE are single points on those structures. optB88-vdW is close kin to rev-vdW-DF2, so their agreement shows little, and RPBE has no dispersion, so it binds large fragments too weakly. A star marks what is adsorbed. Each fragment is alone in its cell on a clean face, where a film that grows is crowded and rough. Energies are electronic, with no zero-point energy unless they say so. The slab is Mo66, with its lowest 30 atoms held, in a cell of 1.11 nm² by 25 Å, with a dipole correction. Its k-mesh is 2×2 shifted for structures and 3×3 for energies, which are extrapolated from a Gaussian smearing of 0.2 eV. Each energy had a search for lower electronic states. rev-vdW-DF2's also tested for a magnet, and the other methods have spin only where it found one. Wavenumbers are with the slab held still, so by the reduced mass the stretch of a bond to one of its atoms is too low, by up to about half where that atom is much the lighter. Reactants and products are each at their lowest found, and apart, from runs that aren't among those timed here. Atoms count as bonded within 1.22 times the sum of their covalent radii plus 0.1 Å, and hollows of different stacking aren't told apart.", "search": "The learned potential PET-MAD began 36 scans and 80 guesses with the bonds half made, and refined the lowest, which it also tried at 24 other places. Another learned potential climbed from 32 copies of the lowest tops. DFT tried 3 of the lowest paths, and a lower one may exist. Moves between sites and conformers are taken to be faster than the step. One calculator jumped between all these structures, which is the likely cause of any warning on its trajectory's energy.", "known_errors": ["Against 15 barriers of small molecules on Ru, Rh, Ir and NiAl, derived from measurements (three are those of functionals that match molecular beams, one of them RPBE), the mean absolute error was 0.41 eV (46% of the mean size) in rev-vdW-DF2, 0.50 (55%) in r²SCAN+rVV10, 0.35 (39%) in optB88-vdW and 0.16 (18%) in RPBE. On average rev-vdW-DF2 put the 7 from the gas 0.56 eV (77%) too low, the 5 splittings on the surface 0.29 eV (31%) too low and the 3 recombinations 0.28 eV (22%) too high. In rev-vdW-DF2, 29 differences between them of over 0.2 eV (0.87 on average) were 58% off, and 86% had the right sign. So rev-vdW-DF2 missed our pass mark (0.2 eV and 25%, with differences under 50% off and 85% right in sign). RPBE met it. Trends between faces are barely tested. No measured case had a halogen, a precursor or a large ligand, or was on Mo or a silicide.", "In all 26 whole reactions that were checked against tabulated enthalpies (of metal halides, carbonyls and RuO₄), all four methods put the way from the gaseous precursor to the film too far uphill, by a mean 1.6 to 1.9 eV a molecule (47% to 57% of the mean size). Their spread doesn't show this error, and how it's shared among the steps is unknown.", "A random 162 steps were searched again on PET-MAD alone, about three times as hard and from another seed. In rev-vdW-DF2 its top was over 0.1 eV lower (about 14% of a typical barrier) in 24, and that much higher in 11. Only 10 of the lower ones were converged saddles that lead to the products, and those were at most 0.5 eV lower.", "As a test of the program alone, VASP made r²SCAN+rVV10 single points on the same structures for 1099 steps of smaller fragments without spin. Its barriers differed from our DFT code's by a mean 0.004 eV (0.6% of their mean size), and by at most 0.03."], "outcome": "The top is a saddle that was converged on DFT's forces, with a negative curvature along its mode. DFT relaxations from its two sides gave the structures before and after it. Those could stop at 0.05 eV/Å, so either may be a shelf and no true minimum. It's the highest point of a path of several stages, not all of which DFT followed.", "top_above_the_reactants_eV": {"rev-vdW-DF2": 1.87, "r²SCAN+rVV10": 2.09, "optB88-vdW": 1.94, "RPBE": 1.88, "range": "0.22 eV, 11% of their mean size (0.22 eV without RPBE)"}, "reaction_energy_eV": {"rev-vdW-DF2": 1.51, "r²SCAN+rVV10": 1.71, "optB88-vdW": 1.54, "RPBE": 1.35, "range": "0.36 eV, 24% of their mean size (0.20 eV without RPBE)", "signs": "agree"}, "rates": {"about": "By transition-state theory, at kT/h over the highest in free energy of the top and the two sides, with no tunnelling, diffusion or count of equivalent paths. Where two fragments meet, a constant is per site, and is to be multiplied by both coverages. The adsorbate's atoms vibrate harmonically on a rigid slab, with imaginary modes and those under 50 cm⁻¹ raised to that, which understates the entropy of what is loosely bound.", "°C": [200, 300, 400], "forward": {"rev-vdW-DF2_zero_point_change_to_the_top_eV": -0.1, "rev-vdW-DF2_prefactor_over_the_top_at_300_°C_per_s": "4.2e+13", "log10_rate_constant_per_s": {"rev-vdW-DF2": [-5.4, -2.0, 0.4], "r²SCAN+rVV10": [-7.8, -3.9, -1.3], "optB88-vdW": [-6.1, -2.6, -0.1], "RPBE": [-5.5, -2.0, 0.4], "range": [2.4, 1.9, 1.7], "range_without_RPBE": [2.4, 1.9, 1.7]}}, "backward": {"rev-vdW-DF2_zero_point_change_to_the_top_eV": -0.2, "rev-vdW-DF2_prefactor_over_the_top_at_300_°C_per_s": "3.4e+12", "log10_rate_constant_per_s": {"rev-vdW-DF2": [10.7, 11.1, 11.4], "r²SCAN+rVV10": [10.6, 10.9, 11.2], "optB88-vdW": [10.4, 10.8, 11.1], "RPBE": [9.0, 9.7, 10.1], "range": [1.7, 1.4, 1.3], "range_without_RPBE": [0.3, 0.3, 0.3]}}}, "in_rev-vdW-DF2": {"apart": {"Mo(OH)*": "Mo to 6 Mo; O to 2 Mo", "H*": "H to 2 Mo", "Mo*": "Mo to 6 Mo", "H2O*": "O to 1 Mo"}, "along_the_path": {"before": {"eV_against_the_top_on_the_structures_mesh": -1.36, "parting_Mo1–O2_Å": 2.07, "forming_O2–H4_Å": 2.4, "bonded": "Mo to 6 Mo; O to 1 Mo; H to 3 Mo"}, "top": {"eV_against_the_top_on_the_structures_mesh": 0.0, "parting_Mo1–O2_Å": 2.19, "forming_O2–H4_Å": 1.27, "bonded": "Mo to 6 Mo; O to 1 Mo"}, "after": {"eV_against_the_top_on_the_structures_mesh": -0.5, "parting_Mo1–O2_Å": 2.25, "forming_O2–H4_Å": 0.99, "bonded": "Mo to 6 Mo"}}, "at_the_top": {"bonds_to_the_slab_Å": {"Mo1–Mo(s)": [2.38, 2.62, 2.7, 2.87, 2.97, 3.05], "O2–Mo(s)": [2.51]}, "own_bonds_Å": {"Mo1–O2": 2.19, "O2–H3": 0.98}, "bader_charge_e": -0.27, "bader_charges_e": {"Mo1": 0.18, "O2": -1.15, "H3": 0.56, "H4": 0.15}, "work_function_eV": {"clean": 4.45, "with_it": 4.08}, "d_band_centre_of_the_bonded_atoms_when_clean_eV": -0.2, "largest_move_of_a_slab_atom_Å": 0.1, "wavenumbers_cm-1": "1293i 78 107 113 147 211 275 390 529 752 1087 3587", "structure_Å": "Mo1 0.00 0.00 0.71; O2 -1.70 0.96 1.71; H3 -2.07 0.92 2.62; H4 -2.54 1.43 0.89; Mo(s) -0.73 0.20 -1.54; Mo(s) 1.34 -1.71 -1.43; Mo(s) 2.21 0.70 -0.67; Mo(s) 0.26 2.60 -0.70; Mo(s) -2.73 -0.61 0.04; Mo(s) -0.68 -2.43 0.03"}}, "run_times": ["a search for a fragment's poses with the learned potential PET-MAD (69 atoms): 285 s on 16 vCPUs (AMD EPYC).", "a search for a step's saddles with the learned potential PET-MAD (70 atoms): 3,254 s on 16 vCPUs (AMD EPYC).", "rev-vdW-DF2 search for a saddle and its ends in our DFT code, with the learned potential PET-MAD choosing the steps (70 atoms): 2,032 s on 16 vCPUs (AMD EPYC).", "rev-vdW-DF2 relaxation of a slab in our DFT code (66 atoms): 29 s on 16 vCPUs (AMD EPYC).", "rev-vdW-DF2 single point on a slab in our DFT code, with a search for lower electronic states, 3 runs (66 to 70 atoms): 16 to 439 s each on 16 vCPUs (AMD EPYC).", "r²SCAN+rVV10 single point on a slab in our DFT code, with a search for lower electronic states, 2 runs (66 to 70 atoms): 117 to 220 s each on 16 vCPUs (AMD EPYC).", "optB88-vdW single point on a slab in our DFT code, with a search for lower electronic states, 2 runs (66 to 70 atoms): 36 to 65 s each on 16 vCPUs (AMD EPYC).", "RPBE single point on a slab in our DFT code, with a search for lower electronic states, 2 runs (66 to 70 atoms): 34 to 68 s each on 16 vCPUs (AMD EPYC).", "searches for saddles and their ends with a learned potential, and not DFT (70 atoms): 22 s on one shared H100.", "rev-vdW-DF2 force constants of an adsorbate by finite differences in our DFT code (70 atoms): 521 s on 16 vCPUs (AMD EPYC)."]}